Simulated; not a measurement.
{"formula": "EuSbO2Br", "space_group": "Cmcm", "property": "effective masses", "method": {"name": "r²SCAN without spin–orbit coupling or phonons, as the bare bands' conductivity masses, averaged over each edge's carriers at 300 K", "program": "The DFT code and BoltzTraP2 26.3.1", "known_error": "We have no test on magnets or on bands as narrow as its holes', whose masses depend strongly on the functional, and whose real carriers often hop as small polarons."}, "notes": ["A carrier's mass is the harmonic mean over directions.", "The distance to the next band is the least at one k-point, among the states within 0.1 eV of the edge.", "A density-of-states mass is that of one band with both spins which would hold as many carriers.", "The moments are held in their order, which a real crystal may have lost at 300 K. Another order, even of nearly the same energy, can halve or double a heavy mass.", "Values are capped at 50 mₑ. A heavier mass is only rough, and the interpolation's noise can make it far too light.", "r²SCAN puts europium's filled 4f states too high, so the holes here may be theirs where a real crystal's aren't.", "Coordinates of k are in the reciprocal axes of the conventional cell.", "The remaining notes are on the crystal's structure and ground state.", "r²SCAN can make the volume of a compound of divalent Eu 5% too small.", "r²SCAN puts europium's filled 4f states too high, so the real gap may be much wider than r²SCAN's.", "The ground state's two gaps alone don't show whether spin–orbit coupling has inverted the bands.", "With spin–orbit coupling a gap in r²SCAN is usually too narrow, unless the bands are inverted, so it needn't be nearer the real one than the gap without.", "r²SCAN can choose the wrong magnetic order, or give one to a crystal that really has none."], "caution": "Some of these results are doubtful; see the notes after them.", "values": {"electron_mass_mₑ": 0.66, "electron_masses_by_direction_mₑ": {"along c": 0.45, "along a": 0.57, "along b": 1.7}, "electron_density_of_states_mass_mₑ": 0.91, "effective_density_of_conduction_states_at_300_K_per_cm3": 2.2e+19, "conduction_bottom_at": "near k = (0, 0.67, 0)", "distance_to_the_next_conduction_band_of_its_spin_eV": 0.28, "distance_to_the_conduction_bottom_of_the_other_spin_eV": 0.06, "hole_mass_mₑ": "over 50", "hole_masses_by_direction_mₑ": {"along b": "over 50", "along a": "over 50", "along c": "over 50"}, "hole_density_of_states_mass_mₑ": "over 50", "valence_top_at": "near k = (0.26, 0, 0)", "distance_to_the_next_valence_band_of_its_spin_eV": 0.0, "distance_to_the_valence_top_of_the_other_spin_eV": 2.91}, "structure": {"cell": {"a": 5.708, "b": 12.542, "c": 5.494}, "sites": [["Eu", "4c", 0, 0.1134, 0.25], ["Sb", "4c", 0, 0.4257, 0.25], ["O", "8e", 0.2752, 0, 0], ["Br", "4c", 0, 0.7559, 0.25]], "relaxed_in": "r²SCAN", "starting_structure": "a calculated one, made by putting other elements into a structure from the Materials Project or the Crystallography Open Database and relaxing it with the learned potential PET-OMat"}, "ground_state": {"method": "r²SCAN", "program": "dft", "energy_above_hull_meV_per_atom": 0, "magnetic_order": "ferromagnetic"}, "notes_on_the_results": {"notes": ["Spin–orbit coupling, which is left out, takes much of r²SCAN's gap, so the real masses may be far from these, and even several times lighter.", "Holes, whose edge lies at a point near k = (0.26, 0, 0): 130 mₑ along b, 180 along a and 190 along c, with a harmonic mean of 160. Their density-of-states mass, that of one band with both spins which would hold as many carriers as all their valleys do, is 54 mₑ. At the edge's own wavevector, the next band of its spin lies 0.02 eV lower. Among the states within 0.1 eV of the edge, that vertical distance falls to zero. The other spin's edge lies about 2.91 eV lower.", "HSE06 puts the conduction bottom near k = (0.3, 0, 0), so the electrons' masses may differ from these.", "HSE06 puts the valence top near k = (0, 0, 0.33), so the holes' masses may differ from these.", "The gap of these bands, 0.49 eV, is well under HSE06's, 2.32, so their edges may be other states than the real ones, or have other shapes.", "The interpolation failed our checks on a uniform k-mesh of 256 points, so these masses are from one of 720, with any finer points near the band edges.", "The remaining notes are on the crystal's structure and ground state.", "Going by its formulas, the lowest mixture of competing phases holds more trivalent Eu than the crystal does. r²SCAN binds that ion too weakly, and so puts the crystal too low against that mixture."]}, "run_times": {"this_property": ["r²SCAN single point with band energies, 12 runs (10 atoms, 240 k-points, spin-polarised): from 9 s (bands at 58 k-points) to 55 s (bands at 739 k-points) on 16 vCPUs, summing to 6.1 min.", "r²SCAN single point with band energies, 2 runs (10 atoms, 240 k-points, bands at 2 k-points, spin-polarised): 36 to 40 s each on 4 vCPUs (Intel Xeon).", "BoltzTraP2, band interpolation and Boltzmann transport (10 atoms, 18 bands, 645 irreducible k-points): 27 s on 4 vCPUs (Intel Xeon).", "BoltzTraP2, band interpolation and Boltzmann transport (10 atoms, 18 bands, 1,522 irreducible k-points): 2.4 min on 32 vCPUs (Intel Xeon).", "Together these used 3.0 vCPU-hours."]}}